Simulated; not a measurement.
{"formula": "NaRaPS4", "space_group": "P2_1/m", "property": "refractive index and optical absorption", "method": {"name": "r²SCAN+rVV10 by independent particles, moved to HSE06's gap, without excitons, local fields, phonons or spin–orbit coupling", "program": "dft", "known_error": "In our tests on 54 crystals with direct gaps over 1.2 eV, it missed the refractive index measured below the gap by 3% on average, while Abbe numbers were about a quarter too high, and absorption near the edge was often only half the measured."}, "notes": ["The onsets share the error of HSE06's gap. In our tests on 150 semiconductors to which it gave 1 to 4 eV, HSE06 missed the measured gap by 0.3 eV on average, and was up to about 1 eV too narrow in ionic ones.", "Coordinates of k are in the reciprocal axes of the conventional cell.", "The remaining notes are on the crystal's structure and ground state.", "Nearly all the compounds of Ra from which the hull is built are copies of like elements' compounds, so a missing competing phase is likelier than usual.", "The gap in r²SCAN+rVV10 is typically 20 to 30% too narrow, by our tests."], "values": {"refractive_index_at_long_wavelengths": 2.02, "electronic_permittivity": 4.07, "refractive_index_at_589_nm": 2.08, "refractive_index_at_589_nm_by_polarisation": {"at 38° from c": 2.05, "along b": 2.09, "at 26° from a": 2.1}, "birefringence_at_long_wavelengths": 0.048, "birefringence_at_589_nm": 0.055, "abbe_number": 23, "onset_of_direct_absorption_at_1_per_μm_eV": 4.04, "onset_above_band_gap_eV": 0.58, "onset_of_direct_absorption_at_10_per_μm_eV": 4.73, "direct_absorption_at_589_nm_per_μm": 0, "efficiency_of_an_ideal_solar_cell_0.5_μm_thick_by_direct_absorption_percent": 0.2}, "structure": {"cell": {"a": 6.745, "b": 6.689, "c": 8.812, "beta": 102.01}, "sites": [["Na", "2e", 0.2157, 0.25, 0.0297], ["Ra", "2e", 0.2256, 0.25, 0.5367], ["P", "2e", 0.8001, 0.25, 0.7311], ["S", "2e", 0.5787, 0.25, 0.8537], ["S", "2e", 0.6921, 0.25, 0.492], ["S", "4f", 0.0161, 0.5045, 0.2205]], "relaxed_in": "r²SCAN+rVV10", "starting_structure": "a guess, made by putting other elements into another crystal's structure, with its cell estimated from like compounds, by learned potentials and a fit to DFT's volumes"}, "ground_state": {"method": "r²SCAN+rVV10", "program": "dft", "energy_above_hull_meV_per_atom": 45, "magnetic_order": "none"}, "notes_on_the_results": {"notes": ["Every transition is moved up by 0.75 eV, which makes the least direct gap 3.51 eV, as in HSE06. The band gap in HSE06 is 3.46 eV, and without phonons nothing is absorbed between the two.", "The transition across r²SCAN+rVV10's least direct gap, at the zone-boundary point k = (0.5, 0, 0), is forbidden or nearly so: its Kane energy 2|p|²/m is under 0.01 eV. The first transition at that point whose mean Kane energy is 1 eV or more lies 1.69 eV higher.", "Direct absorption that is under 1 per μm, but can still matter in a thick piece, begins at the least direct gap of 3.51 eV.", "Some polarisation reaches 1 per μm at 3.94 eV, and at 4.12 eV all of them do, a spread of 0.19 eV. The first polarisation lies along b and the last at 38° from c, 90° apart.", "Up to 11 eV, the mean ε₂, smoothed by 0.1 eV, has peaks of 6.3 at 7.2 eV and 7.4 at 8.8 eV."]}, "run_times": {"this_property": ["HSE06 single point with band energies (14 atoms, 24 k-points, bands at 4 k-points): 30 s on 16 vCPUs (Intel Xeon).", "r²SCAN+rVV10 single point with independent-particle optics, 2 runs (14 atoms, 54 k-points): 2.0 min (1 k-point for the optics, 40 empty bands) and 24 min (80 empty bands, k·p interpolation between the k-points) on 4 vCPUs (Intel Xeon).", "Together these used 1.9 vCPU-hours."]}}